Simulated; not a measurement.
{"formula": "Ag2HgO4", "space_group": "I4_1/a", "property": "spin–orbit splittings at the band edges", "method": {"name": "r²SCAN with spin–orbit coupling", "program": "dft", "known_error": "In our tests on 11 semiconductors with no atom heavier than tellurium, r²SCAN's split-off energies were typically 5% under the measured ones (in Carrier and Wei, arXiv:cond-mat/0403409), while its gaps are usually too narrow, and its spin splittings have had only one test against measurement (Sakano et al., arXiv:1205.3005)."}, "notes": ["The bands, and so the gap, were made self-consistent with spin–orbit coupling, with no atom moved.", "The crystal has an inversion, which with time reversal keeps every level twofold, so no band's spins are split.", "Coordinates of k are in the reciprocal axes of the conventional cell.", "The remaining notes are on the crystal's structure and ground state.", "In our tests on oxides and fluorides of Cu or Ag that is beyond divalent, the gap in r²SCAN was typically 45 to 65% narrower than HSE06's, which may itself be too wide."], "structure": {"origin_choice": 2, "cell": {"a": 5.954, "c": 10.127}, "sites": [["Ag", "8c", 0, 0, 0], ["Hg", "4b", 0, 0.25, 0.625], ["O", "16f", 0.1525, 0.0439, 0.826]], "relaxed_in": "r²SCAN", "starting_structure": "a guess, made by putting other elements into a structure that a learned potential had relaxed, and scaling its cell"}, "values": {"r²SCAN_gap_without_the_coupling_eV": 0.91, "r²SCAN_gap_with_the_coupling_eV": 0.89, "valence_top_at": "near k = (0.58, 0.08, 0)", "conduction_bottom_at": "near k = (0, 0, 0.42)", "valence_spin_splitting_meV": 0, "valence_spin_splitting_coefficient_α_eV_Å": 0, "conduction_spin_splitting_meV": 0, "conduction_spin_splitting_coefficient_α_eV_Å": 0}, "ground_state": {"method": "r²SCAN", "program": "dft", "energy_above_hull_meV_per_atom": 40, "magnetic_order": "none"}, "notes_on_the_results": {"notes": ["Without the coupling, neither edge is a threefold level that lies clear of the other bands, so no split-off energy is given."]}, "run_times": {"this_property": ["r²SCAN+SOC single point with band energies (14 atoms, 5×5×5 k-mesh, with a search for the band edges over many further k-points): 14 s on 16 vCPUs (Intel Xeon)."]}}